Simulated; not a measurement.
{"material": "amorphous Mg₀.₆Si₀.₄O₁.₀₂N₀.₂₅ on SiGe", "family": "amorphous insulators on silicon, germanium and other cubic channels", "design": {"channel": "SiGe", "host": "Mg", "guest": "Si", "share": 0.4, "nitrogen": 0.2}, "what": "one cell of amorphous Mg₀.₆Si₀.₄O₁.₀₂N₀.₂₅", "formula": "Mg33N14O56Si22", "method": "Quenched from the melt with the learned potential PET-MAD, which also gave the vibrations, and relaxed with its cell in r²SCAN (our DFT code). The gap with vibrations is from one snapshot, so its difference from the gap at rest is noisy. A gap is at Γ. It passes over one filled level for every 20 anions, and up to as many empty ones that are spread over fewer than ten atoms. The optical permittivity is from r²SCAN in VASP.", "check_against_measurements": {"summary": "This method failed its check, against internal photoemission from one group on 12 channels and photoemission from seven groups on silicon. Between channels, a change in the insulator's conduction edge over the channel's valence edge was 0.68 eV off (root mean square), where 0.5 was allowed and predicting no change gives 0.70. A change of insulator was 0.69 eV off for electrons, against 0.64, and 0.87 for holes, against 0.92. Without silica, both were about twice as far off as predicting no change. Against internal photoemission, the conduction edges of insulators other than silica lay 0.5 eV too low on silicon, on average, and 0.5 eV too high on germanium. Barriers for holes were 0.7 eV too high on average, and Al₂O₃'s and HfO₂'s on silicon 0.9 to 2.3 eV too high. Nine of the alloy channels weren't compared, SiGe among them. The channel's gap, which the barrier for electrons subtracts, is unchecked, as are the density, the permittivity and the bonds.", "properties": {}}, "caveats": ["By our own rule, a cell is partly crystallised if its cations' strongest Bragg peak is over half a perfect crystal's. Glassy ones have 0.15 to 0.4 of it, and some lie between.", "The hybrid's gaps of these glasses can miss those of real films by about 2 eV either way. Silica's is 9.9 eV against a measured 8.9 (Afanas'ev and Stesmans, 2000)."], "quench_ps": 13.8, "partly_crystallised": false, "density_g_cm3": 2.811, "optical_permittivity_zz": 2.853, "gap_ev": {"r2scan": 3.357, "hse06": 4.249, "dielectric_dependent_pbe0": 5.855, "dielectric_dependent_pbe0_with_vibrations": 5.749}, "cations": {"Mg": {"anions_around": 4.606, "median_bond_angstrom": 2.054}, "Si": {"anions_around": 4.0, "median_bond_angstrom": 1.659}}, "largest_force_left_ev_angstrom": 0.049, "structure_from_learned_potential": {"lattice_angstrom": [[11.436, 0.0, 0.0], [0.0, 11.436, 0.0], [0.0, 0.0, 11.436]], "sites_fractional": [["Si", 0.2997, 0.9393, 0.5606], ["O", 0.7778, 0.8295, 0.3], ["N", 0.0048, 0.2316, 0.1978], ["O", 0.8125, 0.6318, 0.1194], ["O", 0.609, 0.6766, 0.3615], ["O", 0.2768, 0.6427, 0.3855], ["O", 0.1218, 0.1238, 0.585], ["Si", 0.7824, 0.5627, 0.7527], ["N", 0.2709, 0.4992, 0.6499], ["Si", 0.382, 0.2289, 0.1839], ["O", 0.5014, 0.387, 0.6471], ["N", 0.1517, 0.2256, 0.384], ["N", 0.1778, 0.5063, 0.9646], ["O", 0.9617, 0.0709, 0.8334], ["Mg", 0.4046, 0.8198, 0.9376], ["O", 0.3846, 0.3785, 0.952], ["Mg", 0.986, 0.7265, 0.6527], ["Mg", 0.5079, 0.0209, 0.0348], ["Si", 0.5582, 0.2858, 0.2881], ["Si", 0.6586, 0.8105, 0.3685], ["O", 0.6694, 0.0054, 0.0402], ["Si", 0.5546, 0.5176, 0.66], ["Si", 0.8636, 0.5341, 0.2076], ["Mg", 0.0173, 0.3859, 0.7961], ["Mg", 0.6439, 0.6088, 0.1862], ["Si", 0.5757, 0.6138, 0.9111], ["Mg", 0.5473, 0.8218, 0.6253], ["Si", 0.1044, 0.9032, 0.2168], ["O", 0.2455, 0.1074, 0.8809], ["Mg", 0.6117, 0.0936, 0.6877], ["Mg", 0.6748, 0.8954, 0.8932], ["Mg", 0.7394, 0.1375, 0.1261], ["Si", 0.2115, 0.8256, 0.7553], ["O", 0.4113, 0.8589, 0.5173], ["Si", 0.8737, 0.1295, 0.7342], ["Si", 0.141, 0.2854, 0.2521], ["Mg", 0.11, 0.1456, 0.7628], ["O", 0.1719, 0.9058, 0.5105], ["O", 0.842, 0.6886, 0.7333], ["O", 0.6775, 0.2082, 0.2729], ["Si", 0.3577, 0.0533, 0.8069], ["O", 0.8219, 0.3246, 0.493], ["Mg", 0.9219, 0.7579, 0.3523], ["N", 0.4378, 0.1991, 0.3213], ["Si", 0.2204, 0.3623, 0.6388], ["O", 0.3277, 0.0646, 0.4925], ["Mg", 0.4776, 0.2767, 0.5124], ["N", 0.4962, 0.3347, 0.1573], ["O", 0.303, 0.2699, 0.5645], ["N", 0.2941, 0.9505, 0.713], ["Mg", 0.3534, 0.6265, 0.7223], ["Mg", 0.0718, 0.4968, 0.4053], ["O", 0.7149, 0.5908, 0.8835], ["Mg", 0.7891, 0.8875, 0.6063], ["Mg", 0.9915, 0.2555, 0.5134], ["O", 0.6204, 0.7718, 0.1334], ["O", 0.0712, 0.8492, 0.76], ["O", 0.8736, 0.0346, 0.6263], ["O", 0.1503, 0.9386, 0.0847], ["Mg", 0.4687, 0.3142, 0.8034], ["O", 0.4197, 0.8819, 0.0969], ["O", 0.2343, 0.6521, 0.1429], ["Mg", 0.4488, 0.676, 0.4352], ["Mg", 0.2126, 0.3312, 0.9522], ["O", 0.9526, 0.5853, 0.3076], ["O", 0.9424, 0.4464, 0.1207], ["O", 0.443, 0.9743, 0.8875], ["Si", 0.223, 0.1687, 0.4925], ["Mg", 0.7546, 0.3024, 0.8937], ["Mg", 0.1875, 0.7433, 0.4888], ["Si", 0.1258, 0.6129, 0.8818], ["O", 0.2482, 0.7388, 0.6487], ["O", 0.5717, 0.3757, 0.3992], ["O", 0.4448, 0.1509, 0.7498], ["O", 0.033, 0.3053, 0.9615], ["Si", 0.5105, 0.3957, 0.0233], ["O", 0.0056, 0.8066, 0.2066], ["O", 0.5519, 0.9019, 0.3057], ["Mg", 0.3352, 0.5455, 0.0224], ["O", 0.6504, 0.9224, 0.7221], ["Mg", 0.2366, 0.0885, 0.0546], ["N", 0.2531, 0.7376, 0.877], ["O", 0.661, 0.8496, 0.5023], ["Si", 0.127, 0.5377, 0.6287], ["O", 0.5057, 0.5512, 0.7981], ["O", 0.747, 0.4841, 0.2686], ["O", 0.913, 0.1206, 0.4053], ["Si", 0.2811, 0.7112, 0.2627], ["O", 0.8503, 0.4414, 0.7958], ["Mg", 0.9638, 0.9106, 0.8809], ["O", 0.1852, 0.3073, 0.7685], ["N", 0.6997, 0.5122, 0.6394], ["Mg", 0.7468, 0.1791, 0.4345], ["N", 0.0625, 0.5795, 0.7543], ["O", 0.9562, 0.2444, 0.6966], ["Mg", 0.1596, 0.7745, 0.0365], ["O", 0.8287, 0.8473, 0.9582], ["O", 0.2173, 0.8367, 0.2814], ["N", 0.0883, 0.4024, 0.5697], ["O", 0.1363, 0.4293, 0.2642], ["N", 0.7421, 0.1918, 0.7583], ["O", 0.5964, 0.3393, 0.9262], ["O", 0.5915, 0.1332, 0.5172], ["O", 0.0325, 0.6923, 0.9619], ["Mg", 0.7838, 0.8872, 0.1298], ["Mg", 0.487, 0.0464, 0.4053], ["O", 0.8192, 0.2642, 0.0435], ["Mg", 0.1039, 0.5229, 0.1256], ["Mg", 0.7935, 0.3389, 0.658], ["O", 0.4009, 0.1213, 0.0935], ["Mg", 0.8582, 0.682, 0.9643], ["O", 0.4223, 0.7239, 0.2531], ["N", 0.2393, 0.2546, 0.1434], ["N", 0.524, 0.549, 0.0361], ["Si", 0.5053, 0.824, 0.1899], ["O", 0.932, 0.8267, 0.5158], ["O", 0.5517, 0.752, 0.8927], ["Si", 0.9579, 0.1061, 0.2699], ["Si", 0.9504, 0.3033, 0.0771], ["Mg", 0.7215, 0.4501, 0.4353], ["O", 0.493, 0.6369, 0.6004], ["O", 0.8644, 0.0397, 0.1875], ["Mg", 0.0112, 0.9884, 0.5164], ["O", 0.0699, 0.0149, 0.2933], ["O", 0.0734, 0.6274, 0.527]]}, "structure_after_r2scan": {"lattice_angstrom": [[11.611, -0.045, -0.007], [-0.045, 11.464, 0.143], [-0.007, 0.143, 11.15]], "sites_fractional": [["Si", 0.2971, 0.9534, 0.5681], ["O", 0.7839, 0.8158, 0.2934], ["N", 0.0063, 0.225, 0.1973], ["O", 0.8173, 0.6299, 0.1098], ["O", 0.6299, 0.649, 0.349], ["O", 0.3014, 0.6279, 0.3876], ["O", 0.1159, 0.1222, 0.5959], ["Si", 0.7795, 0.5656, 0.7492], ["N", 0.2676, 0.5032, 0.643], ["Si", 0.3786, 0.2328, 0.194], ["O", 0.5082, 0.3802, 0.642], ["N", 0.1363, 0.2337, 0.3911], ["N", 0.1916, 0.51, 0.9611], ["O", 0.9632, 0.09, 0.853], ["Mg", 0.3908, 0.8248, 0.9397], ["O", 0.3859, 0.3703, 0.943], ["Mg", 0.9898, 0.7289, 0.6462], ["Mg", 0.5043, 0.0231, 0.0463], ["Si", 0.5531, 0.3006, 0.2894], ["Si", 0.6678, 0.7863, 0.3654], ["O", 0.6653, 0.0078, 0.0452], ["Si", 0.5594, 0.5115, 0.6492], ["Si", 0.8593, 0.5268, 0.2001], ["Mg", 0.0142, 0.3948, 0.7921], ["Mg", 0.6512, 0.6019, 0.164], ["Si", 0.5673, 0.6159, 0.9001], ["Mg", 0.545, 0.8236, 0.6168], ["Si", 0.1278, 0.9007, 0.2424], ["O", 0.2499, 0.1192, 0.8893], ["Mg", 0.6111, 0.0916, 0.6901], ["Mg", 0.6637, 0.8925, 0.8947], ["Mg", 0.7382, 0.1391, 0.1323], ["Si", 0.2068, 0.8317, 0.7591], ["O", 0.4204, 0.8989, 0.5268], ["Si", 0.8728, 0.1343, 0.7453], ["Si", 0.1356, 0.2899, 0.2526], ["Mg", 0.1084, 0.1527, 0.7759], ["O", 0.1772, 0.9028, 0.5164], ["O", 0.8463, 0.6891, 0.7324], ["O", 0.6693, 0.222, 0.274], ["Si", 0.3545, 0.06, 0.8115], ["O", 0.8159, 0.3316, 0.4836], ["Mg", 0.9283, 0.7534, 0.3555], ["N", 0.438, 0.2118, 0.3355], ["Si", 0.2115, 0.3699, 0.6379], ["O", 0.3146, 0.0784, 0.4926], ["Mg", 0.4675, 0.2705, 0.515], ["N", 0.486, 0.3406, 0.157], ["O", 0.2918, 0.2765, 0.5673], ["N", 0.2836, 0.9616, 0.7222], ["Mg", 0.3651, 0.6209, 0.7046], ["Mg", 0.0653, 0.5012, 0.4023], ["O", 0.706, 0.6006, 0.8752], ["Mg", 0.7866, 0.8789, 0.6082], ["Mg", 0.9842, 0.2623, 0.5095], ["O", 0.627, 0.7671, 0.1115], ["O", 0.0676, 0.8532, 0.748], ["O", 0.8801, 0.0123, 0.6653], ["O", 0.1675, 0.9436, 0.1085], ["Mg", 0.471, 0.3101, 0.8009], ["O", 0.4254, 0.8769, 0.1023], ["O", 0.2346, 0.6564, 0.1474], ["Mg", 0.4752, 0.5815, 0.4012], ["Mg", 0.215, 0.3366, 0.9499], ["O", 0.9314, 0.5754, 0.3162], ["O", 0.9419, 0.4422, 0.1183], ["O", 0.4397, 0.9815, 0.8945], ["Si", 0.2105, 0.1755, 0.4999], ["Mg", 0.7525, 0.3056, 0.8945], ["Mg", 0.2215, 0.7434, 0.4877], ["Si", 0.1331, 0.6214, 0.8862], ["O", 0.2668, 0.748, 0.6585], ["O", 0.5579, 0.4057, 0.3917], ["O", 0.4421, 0.1519, 0.743], ["O", 0.0351, 0.3116, 0.9599], ["Si", 0.5059, 0.3956, 0.0168], ["O", 0.0401, 0.7937, 0.224], ["O", 0.5616, 0.8737, 0.3045], ["Mg", 0.3365, 0.5501, 0.0383], ["O", 0.6462, 0.921, 0.7183], ["Mg", 0.2381, 0.0944, 0.0655], ["N", 0.2319, 0.7535, 0.8916], ["O", 0.6691, 0.8184, 0.5036], ["Si", 0.1284, 0.5478, 0.6264], ["O", 0.5071, 0.5476, 0.7857], ["O", 0.7406, 0.4672, 0.2443], ["O", 0.9079, 0.1194, 0.4136], ["Si", 0.2991, 0.7038, 0.2644], ["O", 0.8465, 0.4456, 0.7979], ["Mg", 0.9387, 0.9255, 0.8358], ["O", 0.1762, 0.3128, 0.7694], ["N", 0.7024, 0.5142, 0.6322], ["Mg", 0.7436, 0.1849, 0.4315], ["N", 0.0674, 0.5913, 0.7544], ["O", 0.9475, 0.2477, 0.6896], ["Mg", 0.1341, 0.7823, 0.0531], ["O", 0.8263, 0.8526, 0.946], ["O", 0.2453, 0.8317, 0.3023], ["N", 0.0797, 0.4138, 0.572], ["O", 0.1276, 0.4337, 0.2582], ["N", 0.7403, 0.1916, 0.7593], ["O", 0.5966, 0.3385, 0.9259], ["O", 0.5931, 0.1351, 0.517], ["O", 0.0302, 0.67, 0.9805], ["Mg", 0.7797, 0.8907, 0.1242], ["Mg", 0.4796, 0.0462, 0.4175], ["O", 0.822, 0.2602, 0.0428], ["Mg", 0.0969, 0.5304, 0.1121], ["Mg", 0.7903, 0.3413, 0.6532], ["O", 0.3993, 0.1172, 0.1164], ["Mg", 0.8612, 0.6873, 0.9516], ["O", 0.438, 0.6951, 0.2342], ["N", 0.2394, 0.2582, 0.1501], ["N", 0.5212, 0.5471, 0.028], ["Si", 0.5159, 0.808, 0.1824], ["O", 0.9281, 0.8302, 0.5158], ["O", 0.5295, 0.7505, 0.8764], ["Si", 0.9586, 0.1003, 0.2771], ["Si", 0.951, 0.3007, 0.0754], ["Mg", 0.7235, 0.4646, 0.4209], ["O", 0.4935, 0.6188, 0.5754], ["O", 0.8619, 0.0377, 0.1955], ["Mg", 0.0159, 0.982, 0.5298], ["O", 0.067, 0.0057, 0.3127], ["O", 0.0874, 0.6412, 0.5171]]}, "run_times": ["r²SCAN and HSE06 on the channel's crystal in our DFT code (8 atoms): 40 s on 16 vCPUs (AMD EPYC).", "melt, quench and vibrations of the glass with PET-MAD, 6 runs (125 atoms): 2,626 to 3,524 s each on 4 vCPUs (AMD EPYC).", "r²SCAN relaxation of the glass in our DFT code, 6 runs (125 atoms): 134 to 455 s each on 16 vCPUs (AMD EPYC, Intel Xeon).", "levels of the glass in our DFT code, once with HSE06 and twice with dielectric-dependent PBE0, 6 runs (125 atoms): 234 to 472 s each on 16 vCPUs (AMD EPYC, Intel Xeon).", "melt and quench of the insulator on the channel with PET-MAD, 10 runs (250 atoms): 728 to 2,242 s each on 16 vCPUs (AMD EPYC, Intel Xeon).", "r²SCAN relaxation of the stack in our DFT code, 10 runs (250 atoms): 148 to 385 s each on 16 vCPUs (AMD EPYC, Intel Xeon)."]}